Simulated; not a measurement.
{"formula": "Zr3Te", "space_group": "P4_2/n", "property": "vacancy", "of": {"defect": "Zr vacancy", "site": ["Zr", "8g", 0.1038, 0.2268, 0.0415], "charge": 0}, "method": {"name": "r²SCAN supercell, relaxed in a fixed cell", "program": "dft", "known_error": "In 25 pure metals the vacancy's energy was 0.3 eV from the measured one on average and up to 1.1 eV off; no alloy or metallic compound was checked, and of magnetic compounds only two oxides, whose O vacancies were 0.3 and 0.9 eV too high."}, "notes": ["It is in a supercell of 64 atoms that repeats every 11.5 Å.", "In the compound the chemical potential of Zr is at most its element's, and wherever it is lower, the vacancy costs less by as much.", "An element's sites are numbered in the order in which the structure lists them.", "The values leave out spin–orbit coupling."], "caution": "The crystal's structure or ground state is in some doubt; see the notes after the results.", "values": {"formation_energy_with_its_atom_put_in_its_element_eV": 1.06, "the_same_with_no_atom_moved_eV": 1.36, "element_as": "ω-Zr (space group P6/mmm, lower in r²SCAN than its usual form)", "change_of_net_moment_muB": 0.0}, "structure": {"origin_choice": 2, "cell": {"a": 11.282, "c": 5.756}, "sites": [["Zr", "8g", 0.0354, 0.5643, 0.238], ["Zr", "8g", 0.1038, 0.2268, 0.0415], ["Zr", "8g", 0.1495, 0.6671, 0.7056], ["Te", "8g", 0.0454, 0.2144, 0.5423]], "relaxed_in": "r²SCAN", "starting_structure": "a calculated one from the Alexandria database"}, "ground_state": {"method": "r²SCAN", "program": "dft", "energy_above_hull_meV_per_atom": 13, "magnetic_order": "none"}, "notes_on_the_results": {"notes": ["Of the sites that DFT relaxed, the cheapest is Zr2.", "Relaxing moves the nearest atoms: 4 Te by 0.14 Å inwards on average; 7 Zr by between 0.04 Å inwards and 0.11 Å outwards.", "A learned potential (PET-OMat) gave DFT its first guesses, and found no other low minimum by pushing the atoms around this vacancy. Also relaxed: Zr1, 0.90 eV higher (its largest move is Te's 0.24 Å). That comparison is only on the relaxation's coarser k-points. A further site was relaxed only with that potential, which puts Zr3 higher, though it can misrank them.", "The remaining notes are on the crystal's structure and ground state.", "The crystal lies 13 meV per atom above another structure of this formula, one from the Materials Project in space group I-4."]}, "run_times": {"this_property": ["The learned potential PET-OMat, relaxations of a supercell with a vacancy (63 atoms, 3 defect positions): 31 s on 16 vCPUs (AMD EPYC).", "r²SCAN relaxation in a fixed cell, 3 runs (3×3×3 k-mesh): from 1.9 min to 2.1 min (both of those: 63 atoms, 4 steps) on 16 vCPUs (AMD EPYC), summing to 6.0 min.", "r²SCAN single point, 9 runs: from 11 s (32 atoms, 54 k-points) to 11 min (63 atoms, 3×3×3 k-mesh, spin-polarised) on 16 vCPUs, summing to 42 min.", "Together these used 13 vCPU-hours.", "Its runs, timed or not, include those on the perfect crystal, but not any shared ones behind its element's energy."]}}